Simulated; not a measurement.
{"formula": "LiMgPd2In2", "space_group": "P-3m1", "property": "relaxed structure and formation energy", "method": {"name": "r²SCAN", "program": "dft", "known_error": "On alloys and other crystals with few anions or none in our tests, it missed measured formation enthalpies by 0.05 eV per atom and volumes by 1.5% on average. Its competing phases and elements may have used any of our builds. Put on one zero, their energies agreed within 0.13 meV per atom in nine of ten, but about one magnetic run in fifty ended in another state."}, "notes": ["A learned potential took the relaxation's first steps, and DFT finished it. No distortion of lower symmetry was looked for, except any that an order of spins or orbitals brings, so the crystal may be unstable against one.", "The hull is built from a list of measured and predicted phases of these elements, in the same method. Most of those were relaxed by a learned potential and then loosely by DFT, which in a few left the potential's cell as it was.", "In our tests the cohesive energies of 22 transition metals missed by 0.4 eV per atom on average, and a compound carries its elements' errors in proportion.", "The states at the Fermi level are averaged over about 0.1 eV.", "Our list of phases has no other structure of this formula, so none was compared."], "structure": {"cell": {"a": 4.581, "c": 5.617}, "sites": [["Li", "1a", 0, 0, 0], ["Mg", "1b", 0, 0, 0.5], ["Pd", "2d", "1/3", "2/3", 0.3266], ["In", "2d", "1/3", "2/3", 0.8251]], "relaxed_in": "r²SCAN", "before_relaxation": {"source": "a guess, made by putting other elements into another crystal's structure, and relaxing or resizing it with learned potentials", "space_group": "P-3m1", "cell": {"a": 4.581, "c": 5.621}, "sites": [["Li", "1a", 0, 0, 0], ["Mg", "1b", 0, 0, 0.5], ["Pd", "2d", "1/3", "2/3", 0.3263], ["In", "2d", "1/3", "2/3", 0.8233]]}}, "values": {"formation_energy_eV_per_atom": -0.606, "energy_above_hull_meV_per_atom": 0, "cohesive_energy_eV_per_atom": 3.32, "band_gap_eV": 0.0, "states_at_fermi_level_per_eV_per_atom": 0.25, "unenhanced_sommerfeld_coefficient_mJ_per_K2_per_mol_of_atoms": 0.58, "density_g_per_cm3": 7.7, "volume_Å3_per_atom": 17.02, "magnetic_order": "none", "dimensions_of_bonding": 3, "is_polar": false, "nearest_neighbours_Å": {"Pd–In": 2.78, "Li–Mg": 2.81}, "neighbours": {"Li": "2 Mg at 2.81 Å, 6 In at 2.82 Å and 6 Pd at 3.22 Å", "Mg": "2 Li at 2.81 Å, 6 Pd at 2.82 Å and 6 In at 3.21 Å", "Pd": "5 In (3 at 2.78, 1 at 2.80 and 1 at 2.82 Å), 3 Mg at 2.82 Å, 3 Li at 3.22 Å and 3 Pd at 3.28 Å", "In": "5 Pd (3 at 2.78, 1 at 2.80 and 1 at 2.82 Å), 3 Li at 2.82 Å, 3 Mg at 3.21 Å and 3 In at 3.29 Å"}, "lowest_mixture_of_other_formulas": [{"formula": "Li3Pd2In4", "space_group": "P-3m1", "share_of_atoms": 0.3, "formation_energy_eV_per_atom": -0.523, "structure_is_from": "Alexandria"}, {"formula": "MgPd2In", "space_group": "Fm-3m", "share_of_atoms": 0.267, "formation_energy_eV_per_atom": -0.702, "structure_is_from": "the Materials Project"}, {"formula": "LiMgPdIn", "space_group": "F-43m", "share_of_atoms": 0.267, "formation_energy_eV_per_atom": -0.569, "structure_is_from": "OQMD"}, {"formula": "MgPd2In2", "space_group": "P-3m1", "share_of_atoms": 0.167, "formation_energy_eV_per_atom": -0.617, "structure_is_from": "Alexandria"}], "energy_above_that_mixture_meV_per_atom": -7}, "notes_on_the_results": {"notes": ["The formation energy is relative to bcc Li, hcp Mg, fcc Pd (ferromagnetic in r²SCAN, unlike the real metal; the moments lower that metal by about 10 meV per Pd atom) and tetragonal In.", "The relaxed crystal is itself among the listed phases, one built by analogy with a form of LiMgPd₂Al₂.", "No lower state came from starting with parallel spins."]}, "run_times": {"relaxation_and_ground_state": ["The learned potential PET-MAD, first guess at the structure, which DFT may not use (6 atoms): 16 s on 4 vCPUs (AMD EPYC).", "r²SCAN single point, 5 runs (6 atoms): from 3 s (100 k-points, spin-polarised) to 5 s (448 k-points, spin-polarised, light settings) on 4 vCPUs (AMD EPYC), summing to 21 s.", "r²SCAN relaxation (6 atoms, 448 k-points, 4 steps): 8 s on 4 vCPUs (AMD EPYC).", "r²SCAN relaxation (6 atoms, 972 k-points, 4 steps): 5 s on 16 vCPUs (AMD EPYC).", "r²SCAN single point with band energies (6 atoms, 525 k-points, bands at 231 k-points): 8 s on 4 vCPUs (AMD EPYC).", "Together these used 4.9 vCPU-minutes."]}}